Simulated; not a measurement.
{"formula": "Cs2CaCd2Se4", "space_group": "C2/m", "property": "band gap", "method": {"name": "HSE06, without phonons or spin–orbit coupling, but for the values that name the coupling", "program": "dft", "known_error": "In our tests on 150 semiconductors to which it gave 1 to 4 eV, HSE06 missed the measured gap by 0.3 eV on average, and was up to about 1 eV too narrow in ionic ones."}, "notes": ["In our tests on 16 gaps under 4 eV, HSE06 with the coupling was 0.2 eV narrower than measured on average, and it can be 1 eV narrower in an ionic crystal."], "values": {"band_gap_eV": 2.52, "gap_type": "direct", "valence_top_at": "Γ", "conduction_bottom_at": "Γ", "least_direct_gap_eV": 2.52, "band_gap_with_spin_orbit_eV": 2.44}, "structure": {"cell": {"a": 16.371, "b": 4.352, "c": 8.369, "beta": 107.91}, "sites": [["Cs", "4i", 0.1268, 0, 0.5479], ["Ca", "2a", 0, 0, 0], ["Cd", "4i", 0.3313, 0, 0.0244], ["Se", "4i", 0.2024, 0, 0.1742], ["Se", "4i", 0.485, 0, 0.2305]], "relaxed_in": "r²SCAN+rVV10", "starting_structure": "a calculated one from the Alexandria database"}, "ground_state": {"method": "r²SCAN+rVV10", "program": "dft", "energy_above_hull_meV_per_atom": 7, "band_gap_eV": 2.02, "magnetic_order": "none"}, "notes_on_the_results": {"notes": ["The gap with spin–orbit coupling is HSE06's, less the 0.08 eV that the coupling takes from the gap in r²SCAN on this structure."]}, "run_times": {"this_property": ["HSE06 single point with band energies (9 atoms, 36 k-points, bands at 2 k-points): 11 s on 16 vCPUs (AMD EPYC).", "r²SCAN single point, 2 runs (9 atoms): 12 s (36 k-points) and 22 s (144 k-points) on 4 vCPUs (Intel Xeon).", "r²SCAN single point with band energies (9 atoms, 36 k-points, bands at 85 k-points): 5 s on 16 vCPUs (AMD EPYC).", "r²SCAN single point with band energies (9 atoms, 36 k-points, bands at 5 k-points): 11 s on 4 vCPUs (Intel Xeon).", "r²SCAN+SOC single point with band energies (9 atoms, 36 k-points, with a search for the band edges over many further k-points): 8 s on 16 vCPUs (AMD EPYC).", "Together these used 9.4 vCPU-minutes.", "Of these, the runs added for a study of the band edges with spin–orbit coupling (methods run: r²SCAN, r²SCAN+SOC) used 6.5 vCPU-minutes.", "A calculation may also rest on runs that weren't added for it."]}}